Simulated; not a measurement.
{"formula": "V6MoMn5", "space_group": "Immm", "property": "plasma frequency and Fermi velocity", "method": {"name": "r²SCAN", "program": "The DFT code and BoltzTraP2 26.3.1", "known_error": "In our tests on 28 metals, its plasma frequencies missed the measured ones by 13% in the median and were mostly too high, most of all in the magnets Fe and FeSn, at 1.7 and 2.6 times the measured."}, "notes": ["BoltzTraP2 interpolated the bands from 1513 irreducible k-points. The sums over the Fermi surface are at 300 K, without spin–orbit coupling. The plasma frequency is Drude's, unscreened. All electrons are taken to have one mean free path λ, which isn't calculated. Correlations that make electrons heavier are left out.", "These are the figures of the magnetic order that is given, and can change much with that order.", "The remaining notes are on the crystal's structure and ground state.", "r²SCAN can give a metal moments that are too large, or that the real one lacks, and can choose the wrong order.", "r²SCAN's large moments on V made several metals' volumes over 5% too large in our tests."], "caution": "The crystal's structure or ground state is in some doubt; see the notes after the results.", "values": {"plasma_frequency_eV": 4.12, "rms_fermi_velocity_1e5_m_per_s": 4.33, "resistivity_times_mean_free_path_1e-16_ohm_m2": 13.3, "lowest_plasma_frequency_eV": 3.96, "highest_plasma_frequency_eV": 4.39, "resistivity_times_mean_free_path_along_best_axis_1e-16_ohm_m2": 11.8, "resistivity_times_mean_free_path_along_worst_axis_1e-16_ohm_m2": 14.4, "spin_polarisation_of_current_percent": -11}, "structure": {"cell": {"a": 4.221, "b": 6.003, "c": 12.663}, "sites": [["V", "4g", 0, 0.2521, 0], ["V", "8l", 0, 0.2488, 0.3325], ["Mo", "2b", 0, 0.5, 0.5], ["Mn", "2c", 0.5, 0.5, 0], ["Mn", "4i", 0, 0, 0.1695], ["Mn", "4j", 0.5, 0, 0.3335]], "relaxed_in": "r²SCAN", "starting_structure": "a calculated one from the Alexandria database"}, "ground_state": {"method": "r²SCAN", "program": "dft", "energy_above_hull_meV_per_atom": 15, "magnetic_order": "ferrimagnetic"}, "notes_on_the_results": {"notes": ["The plasma frequency is 4.39 eV along b, 4.00 along a and 3.96 along c, with a root mean square of 4.12.", "The resistivity times λ is 11.8 × 10⁻¹⁶ Ω m² along b, 13.9 along a and 14.4 along c, with a harmonic mean of 13.3.", "The mean plasma frequency is 2.74 eV for the majority spin and 3.08 eV for the minority spin, which add in squares. In these sums the two spins have 0.17 and 0.29 states per eV and atom, with root-mean-square velocities of 4.73 and 4.08 × 10⁵ m/s. With one relaxation time, the current's spin polarisation is 11%, in favour of the minority spin.", "The remaining notes are on the crystal's structure and ground state.", "A non-collinear magnetic order, of which none was calculated, is likely to be lower."]}, "run_times": {"this_property": ["r²SCAN single point with band energies, 10 runs (12 atoms, 540 k-points, spin-polarised): from 24 s (bands at 93 k-points) to 49 s (bands at 320 k-points) on 16 vCPUs (AMD EPYC), summing to 6.3 min.", "BoltzTraP2, band interpolation and Boltzmann transport, 4 runs (12 atoms, 17 bands): from 8 s (93 irreducible k-points) to 18 s (1,513 irreducible k-points) on 4 vCPUs, summing to 43 s.", "Together these used 1.7 vCPU-hours."]}}